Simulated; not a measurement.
{"formula": "ScZn3", "space_group": "Cmcm", "property": "Bader charges", "method": {"name": "r²SCAN, with Bader's analysis of the density", "program": "our DFT code", "known_error": "In our tests on over 100 crystals, our DFT code's and VASP's mean charges of an element differed by 0.01 e in the median, and by about 0.3 e at most, in perchlorates, where our DFT code's match a calculation with all the electrons."}, "notes": ["Sites are numbered by element in the order of the structure's list, and are given only where an element's atoms differ by 0.05 e or more.", "A Bader charge is not an oxidation state: in a salt it's usually smaller, and in an alloy it also counts how the atoms share the space.", "Our own script averages the atoms' charges, and gives any maximum of the density on a bond between two like atoms of a non-metal or metalloid to those atoms.", "Electrons between the atoms, as in an electride, count as an atom's unless the density has a maximum there."], "caution": "The crystal's structure or ground state is in some doubt; see the notes after the results.", "values": {"mean_charges_e": {"Sc": 1.54, "Zn": -0.51}, "charges_of_unlike_sites_e": {"Zn1": -0.62, "Zn2": -0.46}, "mean_basin_volumes_Å3": {"Sc": 12.0, "Zn": 17.6}}, "structure": {"cell": {"a": 4.165, "b": 9.732, "c": 6.396}, "sites": [["Sc", "4c", 0, 0.0853, 0.25], ["Zn", "4c", 0, 0.794, 0.25], ["Zn", "8f", 0, 0.3753, 0.0542]], "relaxed_in": "r²SCAN", "starting_structure": "a calculated one from the Alexandria database"}, "ground_state": {"method": "r²SCAN", "program": "our DFT code", "energy_above_hull_meV_per_atom": 5, "magnetic_order": "none"}, "notes_on_the_results": {"notes": ["The remaining notes are on the crystal's structure and ground state.", "The crystal lies 5 meV per atom above another structure of this formula, one built by analogy with a form of LuZn₃, in space group Pnma."]}, "run_times": {"this_property": ["Our DFT code, r²SCAN single point with Bader charges (8 atoms, 750 k-points): 38 s on 4 vCPUs (Intel Xeon)."]}}